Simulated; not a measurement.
{"material": "amorphous SiO₂/largely crystalline HfO₂ with an oxide layer of 75% Ta and 25% Sc", "family": "dipole layers between amorphous silica and largely crystalline hafnia", "design": {"dopant": "Sc", "codopant": "Ta", "share": 75}, "added_cations_1e14_per_cm2": {"Sc": 1.81, "Ta": 5.44}, "method": "Learned potentials made this structure. NEP89 quenched the two films, and PET-MAD relaxed them, and then, with every mass set to 25 u, melted the middle of the stack at 5000 K, held it at 3200 K for 4.5 ps, cooled it to 1400 K in 9 ps and then to 100 K, and relaxed it. r²SCAN at 500 eV (PAW, Γ point, dipole correction) then relaxed it for up to 12 steps, towards 0.12 eV/Å. Atoms tagged 0 stayed where the potentials put them, and those tagged 2 moved as one body. The undoped stacks' and crystalline oxides' values were calculated beforehand in the DFT code, with the same PAW files. A threshold shift is the vacuum step of a blank, which is the same stack with a layer of HfO₂, less this stack's.", "check_against_measurements": "This method missed its check: for six elements, differences between mean shifts were 0.32 V off, where 0.25 was allowed and predicting no change gives 0.44. That supports a large change's direction, and not its size. The other quantities are unchecked. Measured with Sc alone, in other stacks: −0.05 V for a whole film of its oxide, with fixed charge taken out (Adachi et al., ECS Transactions 11(4), 157, 2007).", "limits": "There is no silicon channel, gate metal or fixed charge, and the layer was put at the interface by hand. The potentials have no explicit long-range electrostatics. PET-MAD's energies favour large dipoles more than r²SCAN's do, so it probably exaggerates differences between layers. The slab's free faces can set its gap. The melt's height is fixed by an assumed volume for each oxide, which the added thickness mostly repeats.", "note": "This is one small glass. Its step scatters from glass to glass by 0.6 to 1.2 V, depending on the layer, so only the mean of many is a prediction. A state's shares are as the DFT code divides it among the atoms, and another division would give other shares.", "zero_of_the_shifts": "The blank only adds HfO₂ to HfO₂, which should shift nothing, yet its vacuum step lies 0.26 ± 0.05 V from that of the stack with no layer, for an unknown cause. So the zero of these shifts is unsure by about that much, and those from the blank were mostly more negative than the measured ones. This layer's mean shift is negative from the blank and positive from the stack with no layer, so the calculation doesn't show which way it moves a threshold.", "threshold_shift_of_all_cells_V": {"mean": -0.075, "standard_error": 0.071, "cells": 124, "mean_from_the_stack_with_no_layer": 0.193}, "r2SCAN": {"vacuum_step_hafnia_less_silica_eV": -1.107, "slab_gap_eV": 3.761, "highest_filled_state_shares": {"Si": 0.0, "O": 0.95, "Hf": 0.05, "Ta": 0.0, "Sc": 0.0}, "lowest_empty_state_shares": {"Si": 0.01, "O": 0.33, "Hf": 0.16, "Ta": 0.37, "Sc": 0.13}, "threshold_shift_V": -0.373, "largest_force_left_eV_per_angstrom": 0.102, "dopants": {"Sc": {"effective_coordination_number": 4.53, "oxygen_bond_angstrom": 2.046, "share_of_its_oxygens_on_Si": 0.33, "share_of_its_oxygens_on_Hf": 0.56}, "Ta": {"effective_coordination_number": 4.79, "oxygen_bond_angstrom": 1.92, "share_of_its_oxygens_on_Si": 0.26, "share_of_its_oxygens_on_Hf": 0.63}}, "Si_O_Si_bridges": 42, "oxygens_on_one_Si": 12, "O_O_bonds": 0}, "structure_from_the_learned_potentials": {"cell_angstrom": [10.5, 10.5, 29.0], "elements": "Si O Si O O O O O O Si O O Si O O O Si O O O Si O O O Si O O O O O Si O Si Si Si Si Si Si O O O O O Si Si O O O Si O O Si O Si Si O O Si O Si O O O O Si O O O O O Si O O Hf O O O O O O O O Hf Hf O Hf O O Hf O O O O O O O O O Hf Hf Hf Hf Hf Hf Hf O Hf O O O O O Hf Hf Hf Hf O O O Hf O O O Hf O O O Hf O O O O O Hf Hf O O O O Hf O Hf O O O O O Ta Ta Sc O O Ta Ta O O O O O O O Ta O Sc O O O Ta O O", "tags": "00101001100001000111111100000101000011100011011011010110011001000110111021122122111211212121211222121211122111121121221122221122221212211212122111111111111111111111111111", "positions_angstrom": [[4.132, 8.754, 5.765], [2.688, 8.373, 5.063], [1.525, 10.486, 12.63], [7.721, 10.191, 6.126], [6.82, 1.488, 13.026], [3.812, 10.216, 6.373], [1.936, 1.716, 5.884], [4.711, 2.162, 10.079], [4.501, 6.132, 12.757], [5.612, 3.394, 6.477], [0.353, 2.418, 7.973], [10.269, 0.332, 6.479], [8.254, 7.881, 8.3], [9.6, 2.795, 10.132], [8.756, 3.938, 7.736], [3.432, 5.638, 8.183], [9.342, 2.672, 8.567], [2.196, 2.131, 10.452], [1.109, 6.148, 12.831], [6.976, 2.996, 10.561], [4.703, 4.699, 12.071], [5.031, 4.722, 10.453], [8.678, 3.046, 12.485], [3.424, 7.885, 9.695], [0.407, 1.832, 6.435], [3.043, 1.366, 8.153], [9.001, 9.326, 8.283], [4.945, 4.82, 6.054], [0.233, 7.231, 5.385], [0.127, 0.548, 12.149], [9.237, 6.753, 5.823], [1.468, 6.322, 9.982], [8.638, 3.799, 6.109], [2.546, 6.866, 8.808], [3.883, 5.871, 6.628], [1.753, 7.31, 5.91], [0.474, 6.373, 11.299], [7.054, 2.908, 12.203], [8.272, 9.677, 11.387], [9.83, 2.774, 5.608], [2.514, 5.866, 5.733], [5.71, 3.415, 8.081], [0.787, 3.288, 12.267], [2.254, 2.652, 11.988], [7.04, 8.724, 5.907], [6.226, 9.434, 14.037], [3.78, 10.378, 10.076], [8.46, 1.379, 8.089], [5.632, 3.399, 9.7], [1.418, 9.862, 14.121], [4.424, 7.41, 6.653], [8.494, 8.093, 11.255], [5.634, 8.903, 5.103], [5.759, 3.654, 16.42], [9.896, 3.582, 11.497], [9.16, 6.843, 7.446], [8.917, 5.226, 5.395], [3.393, 1.366, 9.688], [7.97, 7.469, 9.827], [3.354, 1.25, 6.584], [6.888, 8.104, 7.429], [9.878, 5.157, 11.177], [7.098, 3.296, 5.812], [4.581, 2.198, 6.073], [8.854, 0.055, 7.239], [10.102, 7.734, 11.32], [8.878, 9.956, 14.442], [1.863, 7.658, 7.53], [7.76, 7.436, 12.554], [3.386, 3.761, 12.306], [3.491, 9.018, 10.84], [8.114, 7.74, 5.16], [9.198, 1.479, 23.882], [6.758, 1.386, 18.626], [8.197, 4.942, 20.31], [6.389, 1.477, 23.933], [9.199, 4.982, 23.88], [8.068, 8.493, 20.261], [1.459, 3.228, 22.121], [3.954, 8.478, 23.884], [5.654, 10.14, 18.375], [8.262, 2.789, 18.154], [8.004, 8.166, 14.447], [10.493, 10.226, 23.509], [8.108, 10.185, 18.408], [4.172, 3.339, 19.733], [3.949, 1.484, 23.878], [5.022, 5.071, 16.489], [7.826, 1.479, 22.41], [5.323, 1.574, 20.011], [3.99, 6.727, 21.924], [2.837, 10.196, 18.326], [9.205, 8.48, 23.883], [5.554, 2.667, 15.162], [2.804, 6.749, 18.377], [3.946, 4.982, 23.884], [6.388, 4.977, 23.934], [3.984, 3.235, 21.924], [6.572, 6.344, 16.706], [5.243, 6.728, 23.509], [1.523, 8.415, 18.577], [2.578, 4.979, 22.408], [9.368, 3.325, 19.839], [9.386, 6.646, 19.776], [4.254, 6.66, 19.774], [6.709, 3.229, 22.12], [10.496, 6.728, 23.505], [7.851, 6.804, 18.377], [9.733, 7.18, 14.945], [8.064, 1.465, 20.291], [0.118, 1.615, 19.719], [9.235, 3.227, 21.926], [1.567, 5.125, 18.353], [1.679, 1.4, 18.381], [7.826, 4.979, 22.409], [4.174, 10.228, 19.852], [9.238, 10.227, 21.925], [1.14, 4.979, 23.931], [9.461, 1.665, 15.887], [9.568, 10.287, 19.841], [1.139, 1.477, 23.937], [6.395, 8.48, 23.935], [6.712, 10.227, 22.117], [5.239, 3.229, 23.507], [7.649, 8.44, 16.486], [9.832, 4.373, 14.926], [6.714, 6.73, 22.123], [5.246, 10.227, 23.508], [1.462, 10.229, 22.121], [3.989, 10.225, 21.926], [1.748, 8.598, 16.547], [9.239, 6.73, 21.923], [2.643, 3.25, 18.318], [2.582, 8.48, 22.41], [2.575, 1.479, 22.41], [2.813, 1.406, 20.21], [2.811, 4.994, 20.238], [1.465, 6.73, 22.115], [5.414, 7.378, 17.926], [10.489, 3.227, 23.51], [1.545, 5.564, 16.082], [7.831, 8.479, 22.411], [1.146, 8.477, 23.932], [2.862, 8.521, 20.257], [2.544, 1.284, 12.828], [5.505, 2.825, 17.804], [2.131, 9.298, 11.689], [5.012, 7.837, 13.542], [5.967, 0.783, 14.831], [8.792, 0.468, 12.69], [5.471, 8.412, 20.144], [7.053, 0.754, 16.301], [2.511, 9.969, 15.627], [9.183, 3.334, 16.468], [3.656, 8.35, 14.568], [4.328, 0.236, 15.44], [0.168, 4.9, 19.863], [7.359, 4.302, 16.315], [6.329, 6.917, 14.78], [6.029, 4.012, 12.76], [0.097, 3.648, 17.633], [6.816, 8.548, 18.739], [1.82, 1.038, 16.357], [9.008, 10.246, 16.519], [0.074, 8.52, 20.057], [5.275, 4.977, 19.618], [0.243, 6.776, 18.24], [0.463, 5.844, 14.658], [0.143, 10.177, 18.036], [4.687, 8.688, 11.868]]}, "structure_after_r2SCAN": {"cell_angstrom": [10.5, 10.5, 29.0], "elements": "Si O Si O O O O O O Si O O Si O O O Si O O O Si O O O Si O O O O O Si O Si Si Si Si Si Si O O O O O Si Si O O O Si O O Si O Si Si O O Si O Si O O O O Si O O O O O Si O O Hf O O O O O O O O Hf Hf O Hf O O Hf O O O O O O O O O Hf Hf Hf Hf Hf Hf Hf O Hf O O O O O Hf Hf Hf Hf O O O Hf O O O Hf O O O Hf O O O O O Hf Hf O O O O Hf O Hf O O O O O Ta Ta Sc O O Ta Ta O O O O O O O Ta O Sc O O O Ta O O", "tags": "00101001100001000111111100000101000011100011011011010110011001000110111021122122111211212121211222121211122111121121221122221122221212211212122111111111111111111111111111", "positions_angstrom": [[4.132, 8.754, 5.765], [2.688, 8.373, 5.063], [1.547, 10.385, 12.541], [7.721, 10.191, 6.126], [6.859, 1.415, 12.866], [3.812, 10.216, 6.373], [1.936, 1.716, 5.884], [4.801, 2.071, 10.064], [4.487, 6.058, 12.668], [5.612, 3.394, 6.477], [0.353, 2.418, 7.973], [10.269, 0.332, 6.479], [8.254, 7.881, 8.3], [9.635, 2.764, 10.129], [8.756, 3.938, 7.736], [3.432, 5.638, 8.183], [9.342, 2.672, 8.567], [2.264, 2.156, 10.43], [1.184, 6.149, 12.746], [7.036, 2.997, 10.5], [4.722, 4.607, 12.05], [5.005, 4.642, 10.433], [8.715, 3.017, 12.461], [3.487, 7.85, 9.644], [0.407, 1.832, 6.435], [3.043, 1.366, 8.153], [9.001, 9.326, 8.283], [4.945, 4.82, 6.054], [0.233, 7.231, 5.385], [0.177, 0.47, 12.006], [9.237, 6.753, 5.823], [1.47, 6.32, 9.946], [8.638, 3.799, 6.109], [2.546, 6.866, 8.808], [3.883, 5.871, 6.628], [1.753, 7.31, 5.91], [0.493, 6.358, 11.256], [7.103, 2.874, 12.134], [8.256, 9.61, 11.315], [9.83, 2.774, 5.608], [2.514, 5.866, 5.733], [5.71, 3.415, 8.081], [0.827, 3.222, 12.274], [2.293, 2.579, 11.99], [7.04, 8.724, 5.907], [6.263, 9.32, 13.899], [3.779, 10.351, 10.036], [8.46, 1.379, 8.089], [5.658, 3.355, 9.683], [1.43, 9.735, 14.008], [4.424, 7.41, 6.653], [8.487, 8.029, 11.207], [5.634, 8.903, 5.103], [5.698, 3.463, 16.116], [9.948, 3.545, 11.492], [9.16, 6.843, 7.446], [8.917, 5.226, 5.395], [3.436, 1.351, 9.675], [7.954, 7.407, 9.794], [3.354, 1.25, 6.584], [6.888, 8.104, 7.429], [9.926, 5.115, 11.163], [7.098, 3.296, 5.812], [4.581, 2.198, 6.073], [8.854, 0.055, 7.239], [10.097, 7.699, 11.271], [8.919, 9.831, 14.251], [1.863, 7.658, 7.53], [7.748, 7.328, 12.468], [3.44, 3.654, 12.356], [3.537, 8.977, 10.779], [8.114, 7.74, 5.16], [9.25, 1.321, 23.537], [6.785, 1.247, 18.332], [8.228, 4.771, 19.956], [6.441, 1.318, 23.587], [9.251, 4.823, 23.534], [8.112, 8.33, 19.894], [1.511, 3.07, 21.775], [4.007, 8.319, 23.538], [5.696, 10.005, 18.042], [8.295, 2.621, 17.821], [8.047, 8.051, 14.345], [10.546, 10.068, 23.163], [8.148, 10.082, 18.11], [4.231, 3.194, 19.394], [4.002, 1.326, 23.533], [4.953, 4.873, 16.215], [7.879, 1.32, 22.064], [5.353, 1.411, 19.716], [4.043, 6.569, 21.578], [2.887, 10.012, 17.882], [9.257, 8.321, 23.537], [5.402, 2.505, 14.87], [2.818, 6.589, 18.09], [3.998, 4.823, 23.538], [6.44, 4.819, 23.588], [4.036, 3.076, 21.578], [6.489, 6.11, 16.488], [5.296, 6.57, 23.164], [1.538, 8.22, 18.262], [2.63, 4.821, 22.062], [9.426, 3.172, 19.496], [9.391, 6.47, 19.441], [4.309, 6.529, 19.442], [6.762, 3.07, 21.774], [10.548, 6.57, 23.159], [7.837, 6.596, 18.049], [9.776, 7.144, 14.877], [8.114, 1.329, 19.965], [0.166, 1.471, 19.425], [9.288, 3.069, 21.58], [1.611, 4.944, 18.074], [1.708, 1.26, 18.069], [7.878, 4.82, 22.063], [4.214, 10.057, 19.493], [9.29, 10.068, 21.58], [1.192, 4.82, 23.585], [9.495, 1.616, 15.457], [9.611, 10.154, 19.522], [1.191, 1.319, 23.591], [6.448, 8.321, 23.589], [6.765, 10.069, 21.771], [5.291, 3.07, 23.161], [7.628, 8.389, 16.323], [9.852, 4.407, 14.736], [6.766, 6.571, 21.777], [5.298, 10.068, 23.162], [1.515, 10.07, 21.775], [4.041, 10.067, 21.58], [1.685, 8.372, 16.253], [9.291, 6.571, 21.577], [2.679, 3.09, 18.007], [2.634, 8.321, 22.064], [2.627, 1.32, 22.064], [2.848, 1.196, 19.846], [2.881, 4.823, 19.91], [1.517, 6.572, 21.769], [5.385, 7.264, 17.604], [10.542, 3.069, 23.164], [1.647, 5.373, 15.907], [7.883, 8.32, 22.065], [1.198, 8.318, 23.586], [2.903, 8.392, 19.908], [2.578, 1.172, 12.76], [5.498, 2.657, 17.519], [2.168, 9.194, 11.616], [5.043, 7.75, 13.414], [5.955, 0.653, 14.626], [8.841, 0.42, 12.564], [5.516, 8.272, 19.806], [7.095, 0.728, 16.052], [2.542, 9.826, 15.521], [9.18, 3.234, 16.153], [3.683, 8.249, 14.437], [4.365, 0.072, 15.329], [0.215, 4.75, 19.588], [7.299, 4.081, 15.991], [6.354, 6.798, 14.623], [6.091, 3.981, 12.708], [0.09, 3.496, 17.362], [6.876, 8.42, 18.369], [1.817, 0.965, 16.064], [9.088, 10.248, 16.254], [0.104, 8.386, 19.716], [5.327, 4.841, 19.24], [0.249, 6.596, 17.933], [0.544, 5.844, 14.558], [0.167, 10.092, 17.71], [4.764, 8.652, 11.766]]}, "run_times": ["melt and quench of 2 cells with the learned potential PET-MAD, 64 runs (170 atoms): 2,195 to 5,505 s each on 4 vCPUs (AMD EPYC, Intel Xeon).", "r²SCAN relaxation, 126 runs (170 atoms): 146 to 971 s each on 16 vCPUs (AMD EPYC, Intel Xeon).", "HSE06 single point, 4 runs (170 atoms): 446 to 531 s each on 16 vCPUs (AMD EPYC)."]}